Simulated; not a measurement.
{"series": "Guests put into the same voids of amorphous Ta₄N, in which only the guest changes", "guest": "Ga", "host": "amorphous Ta₄N", "what": "One extra Ga atom, put in turn into each cell's roomiest void and the roomiest that lies 4.5 Å or more from that, and the lowest way that was found out of the place in which it comes to rest. That can be the site of a host atom, which it has pushed away. These are single hops, often uphill or with neighbours moving too, and not a path across the film.", "method": "Plane-wave PAW DFT in our DFT code, in neutral cells at the host's own lattice, with a Gaussian smearing of 0.1 eV and no vibrational terms. r²SCAN relaxed the atoms to about 0.025 eV/Å, and ran climbing-image elastic bands to 0.06, at the one k-point (¼, ¼, ¼) and without the program's default test that a top has only one unstable direction. Its energies are single points with a search for lower electronic states, on a shifted 2×2×2 mesh, with a smooth cutoff centred on 510 eV, and are extrapolated to no smearing. PBEsol and RPBE have the same structures, scaled to the host's volume in that functional, with no relaxation or search of their own, so a very low barrier can come out negative. They start from r²SCAN's state, or for a foreign guest from V to Ni afresh, with a moment on it.", "search": "The learned potential PET-MAD-S 1.6 let the guest fall, up to six times, to any lower state that it found within 2 Å or behind a barrier under 0.3 eV. It then pulled it in up to 16 directions until it rested in a well 2 Å or more away, and relaxed up to six of those paths. r²SCAN ran up to four of the lowest. From r²SCAN's start, another learned potential then made bands to up to 32 points around the guest, and r²SCAN ran up to three of the lowest. Where r²SCAN met a lower start, both searches proposed again from there, for up to six rounds in all. r²SCAN's lowest band from the last start that moves the guest 1.8 Å or more is given, with any that ends in a well preferred.", "definitions": "The solution energy is the cell's with the guest, less the host's and that of an atom of the guest's element. Where the host relaxed to a lower state once the guest was taken out, that state is the reference (host_settled_by_eV). The barrier is the path's top over its start, and the top over the element is the sum of those two. Any settling of the glass along the path counts in its top and end. An element's reference is its crystal, relaxed in each functional: orthorhombic (α) Ga. A rate is (kT/h) exp(−barrier/kT), with that prefactor assumed, for a guest that is already at the start. It ignores the hop back, and so is no rate of diffusion. Neighbours lie within 0.45 Å of the sum of the two covalent radii. Charges and volumes are Bader's, and are null where the program warned of unstable basins at or beside the guest, and for Be, whose charges proved erratic. Moments are Hirshfeld's, and in a host that is otherwise no magnet a small one on the cell alone may be an artefact. atoms_near lists those within 3.6 Å of the guest, by their x, y and z from it in Å. band is at the one k-point, and gives each image's distance of the guest from its start in Å, and its energy in eV. Of the other bands, an unfinished one was usually stopped as too high, so its top is no saddle, and one to no well ends under 0.05 eV below its top. band's_warnings are the program's own codes. estimated_change_at_a_relaxed_volume_eV comes from the pressures and the bulk modulus, and isn't included in any value.", "lab_check": "This missed its check. It rests on three loose measurements of Cu's activation energy, with a mark of 25% on average. The last probably includes the energy of solution, and our mean top over the element is 58% under it. We found no value that we could use for amorphous Ta–N, Ta–Si–N, Ti–Si–N, W–N or a carbide. In 32 scored cases in metallic glasses the same barrier was on average 53% off, and too low in all. So these single hops' barriers and rates shouldn't be taken for those of long-range diffusion. No solution energy was checked.", "known_errors": "Sites differ, so in nitrides and carbides a case's mean solution energy has a standard error of about 0.24 eV (34% of its typical size), and its mean barrier one of 0.23 eV (18%). In other hosts those are 0.16 eV (26%) and 0.18 eV (16%). A missed path leaves a barrier too high, and a missed site leaves a solution energy too high and usually its barrier too low. A settling of the glass that no run exposed counts as binding, and leaves a solution energy too low. The later rounds of the search lowered the first round's top by over 0.1 eV in 161 of 791 voids. In 5% of hops the motion across the top is chiefly the host's, so the barrier of the guest's own step may differ. In 15 cases, a search twice as hard from another seed moved 90 solution energies by a mean of 0.24 eV (31% of their mean size): 22 down and 14 up by over 0.1 eV, and at worst by 2.0. It moved 88 barriers by a mean of 0.29 eV (22% of their mean size): 22 down and 24 up by over 0.1 eV, and at worst by 2.5. It moved those 15 cases' mean barriers by a mean of 0.16 eV (12% of their mean size). Going from the one k-point to the mesh moved 1309 barriers of voids and vacancies by a mean of 0.05 eV (5% of their mean size), and a 3×3×3 mesh then moved 16 voids' barriers by a mean of 0.02 eV (1% of their mean size). VASP's r²SCAN, on the same structures, differed from 23 barriers by a mean of 0.005 eV (0.5% of their mean size). The test of a top's order left 13 voids' barriers unchanged, 12 of them in metallic glasses. Three more, in trial cells of nitrides, gave no comparison, as the repeat found a lower start. No larger cell was tried.", "the_host": {"cells": "3 periodic cells with no surface, chosen from four or five for a low energy and no strong Bragg peak, though so small a cell can be partly ordered or demixed. Learned potentials quenched them from the melt (NEP89, under 1 GPa, at about 200 K/ps; PET-MAD-S 1.6 at about 300 K/ps), with springs to keep hot anions from pairing. The learned PET-MAD-S 1.6 annealed each briefly and kept whichever of 650 or more local disturbances, swaps of unlike atoms among them, lowered it, and r²SCAN relaxed it to about zero stress. Such a glass can still settle further, and a deposited film can be more porous, less pure or crystalline.", "atoms_in_a_cell": {"N": 20, "Ta": 80}, "in_r²SCAN_without_spin": {"density_g_cm3": 15.5, "one_cell's_rough_bulk_modulus_GPa": 220, "states_at_the_Fermi_level_per_eV_and_atom": 0.56, "mean_Bader_charges_e": {"N": -1.79, "Ta": 0.45}}}, "over_the_voids": {"solution_energy_eV": {"count": 6, "mean": {"r²SCAN": -0.7, "PBEsol": -0.7, "RPBE": -0.49}, "r²SCAN's_range": [-2.08, 0.75], "r²SCAN's_standard_error": 0.4, "methods'_agreement_beyond_0.05_eV": {"on_each_member's_sign": {"agree": 5, "disagree": 0, "too_close_to_tell": 1}, "on_each_pair's_order": {"agree": 14, "disagree": 0, "too_close_to_tell": 1}}}, "barrier_eV": {"count": 6, "mean": {"r²SCAN": 2.16, "PBEsol": 2.12}, "r²SCAN's_range": [3.48], "r²SCAN's_standard_error": 0.36, "methods'_agreement_beyond_0.05_eV": {"on_each_member's_sign": {"agree": 6, "disagree": 0}, "on_each_pair's_order": {"agree": 12, "disagree": 1, "too_close_to_tell": 2}}}, "top_over_the_element_eV": {"count": 6, "mean": {"r²SCAN": 1.45, "PBEsol": 1.43, "RPBE": 1.49}, "r²SCAN's_range": [0.72, 2.16], "r²SCAN's_standard_error": 0.19, "methods'_agreement_beyond_0.05_eV": {"on_each_member's_sign": {"agree": 6, "disagree": 0}, "on_each_pair's_order": {"agree": 11, "disagree": 3, "too_close_to_tell": 1}}}}, "voids": [{"cell": 1, "solution_energy_eV": {"r²SCAN": -0.84, "PBEsol": -0.8}, "barrier_eV": {"r²SCAN": 2.1, "PBEsol": 2.33, "RPBE": 2.03}, "top_over_the_element_eV": {"r²SCAN": 1.26, "PBEsol": 1.53, "RPBE": 1.29}, "end_over_start_eV": {"r²SCAN": 1.32, "PBEsol": 1.53, "RPBE": 1.33}, "log10_of_the_hop's_rate_per_s": {"100 °C": {"r²SCAN": -15.5, "PBEsol": -18.5, "RPBE": -14.5, "spread": 4.0}, "400 °C": {"r²SCAN": -2.6, "PBEsol": -4.3, "RPBE": -2.0, "spread": 2.3}}, "in_r²SCAN": {"start's_distance_from_the_void_Å": 0.6, "at_the_start": {"neighbours": {"Ta": {"count": 10, "shortest_Å": 2.59, "mean_Å": 2.87}}, "charge_e": -0.81, "volume_Å³": 16.9, "moment_μB": 0.0, "atoms_near": "Ta -1.14 -2.27 0.49; Ta 1.46 2.11 0.53; Ta -1.37 2.25 -0.37; Ta 2.56 -0.31 -0.83; N 1.14 -0.15 -2.47; Ta 1.30 -1.09 2.24; Ta -1.39 0.34 2.50; Ta -2.81 -0.22 -0.59; Ta -1.04 0.03 -2.72; N -2.72 1.13 0.94; N -0.74 -1.76 2.55; Ta 1.13 2.02 -2.39; Ta 1.69 -2.88 -0.07; Ta 0.62 -2.21 -2.49; N 0.32 3.38 -0.80"}, "host_atoms_displaced_over_1_Å_at_the_start": {"N": 2}, "rise_in_the_cell's_pressure_on_insertion_GPa": 2.16, "estimated_change_at_a_relaxed_volume_eV": {"solution_energy": -0.1, "barrier": -0.22}, "at_the_top": {"neighbours": {"Ta": {"count": 6, "shortest_Å": 2.42, "mean_Å": 2.62}}, "charge_e": -0.91, "volume_Å³": 19.2, "moment_μB": 0.0}, "moving_most_across_the_top": "the guest", "at_the_end": {"neighbours": {"Ta": {"count": 9, "shortest_Å": 2.45, "mean_Å": 2.74}}, "charge_e": -1.14, "volume_Å³": 17.8, "moment_μB": 0.0}, "jump_Å": 3.28, "neighbours_left_behind": 6, "other_atoms_that_moved_over_1_Å": [], "band": [[0.0, 0.0], [0.0, 0.09], [0.2, 0.29], [0.4, 0.58], [0.8, 1.04], [1.1, 1.45], [1.6, 1.93], [2.0, 2.07], [2.5, 1.87], [2.9, 1.45], [3.3, 1.25]], "other_bands'_tops_eV": ["2.07", "2.44 (unfinished)", "2.67 (unfinished)", "2.85 (unfinished)"], "moved_with_spin": false, "rise_in_the_cell's_pressure_from_start_to_top_GPa": 1.68}}, {"cell": 1, "solution_energy_eV": {"PBEsol": -0.77, "RPBE": -0.45}, "barrier_eV": {"PBEsol": 2.3, "RPBE": 2.22}, "top_over_the_element_eV": {"PBEsol": 1.53, "RPBE": 1.77}, "end_over_start_eV": {"r²SCAN": 0.5, "PBEsol": 0.36, "RPBE": 0.41}, "log10_of_the_hop's_rate_per_s": {"100 °C": {"r²SCAN": -19.6, "PBEsol": -18.2, "RPBE": -17.0, "spread": 2.6}, "400 °C": {"r²SCAN": -4.9, "PBEsol": -4.1, "RPBE": -3.4, "spread": 1.5}}, "in_r²SCAN": {"start's_distance_from_the_void_Å": 0.8, "at_the_start": {"neighbours": {"Ta": {"count": 9, "shortest_Å": 2.55, "mean_Å": 2.72}}, "charge_e": -1.06, "volume_Å³": 16.5, "moment_μB": 0.0, "atoms_near": "Ta 2.25 0.53 -1.07; Ta -1.63 -1.47 1.36; Ta -0.21 2.21 -1.32; Ta -1.44 1.84 1.23; Ta 1.10 0.40 2.38; Ta 0.37 -2.49 -0.92; Ta -0.59 -0.59 -2.63; Ta -2.69 0.18 -0.71; N 0.14 -2.73 1.15; N 2.35 -1.76 -1.28; Ta 2.47 -1.95 0.85; N -2.46 2.20 -1.05; Ta 2.10 2.74 0.87"}, "host_atoms_displaced_over_1_Å_at_the_start": {}, "rise_in_the_cell's_pressure_on_insertion_GPa": 1.32, "estimated_change_at_a_relaxed_volume_eV": {"solution_energy": -0.04, "barrier": -0.05}, "at_the_top": {"neighbours": {"Ta": {"count": 9, "shortest_Å": 2.47, "mean_Å": 2.76}}, "charge_e": -0.95, "volume_Å³": 16.9, "moment_μB": 0.0, "atoms_near": "Ta 0.94 -2.26 0.33; Ta -2.40 0.51 0.52; Ta 0.36 2.57 -0.08; Ta 0.81 0.18 -2.49; Ta 2.61 0.48 0.54; Ta -0.86 -1.00 2.37; Ta -1.53 1.58 -1.96; Ta -1.62 -2.32 -1.03; N -1.93 2.50 0.19; Ta -0.80 2.05 2.39; N 2.91 -1.57 0.14; N 0.72 -2.49 2.40"}, "moving_most_across_the_top": "the guest", "at_the_end": {"neighbours": {"Ta": {"count": 10, "shortest_Å": 2.63, "mean_Å": 2.81}}, "charge_e": -0.88, "volume_Å³": 16.7, "moment_μB": 0.0}, "jump_Å": 2.76, "neighbours_left_behind": 4, "other_atoms_that_moved_over_1_Å": ["Ta 2.5", "Ta 2.5", "Ta 1.4"], "band": [[0.0, 0.0], [0.1, 0.22], [0.0, 0.02], [0.1, 0.75], [0.2, 1.31], [0.7, 2.0], [1.4, 2.22], [2.0, 1.35], [2.5, 0.66], [2.8, 0.31], [2.8, 0.52]], "band's_warnings": ["neb_end_point"], "other_bands'_tops_eV": ["2.47", "3.35", "2.63 (unfinished)", "2.63 (unfinished)", "2.79 (unfinished)"], "moved_with_spin": false, "rise_in_the_cell's_pressure_from_start_to_top_GPa": 0.7}}, {"cell": 2, "solution_energy_eV": {"r²SCAN": -0.04, "PBEsol": -0.17, "RPBE": 0.04}, "barrier_eV": {"r²SCAN": 2.21, "PBEsol": 2.26, "RPBE": 2.12}, "top_over_the_element_eV": {"r²SCAN": 2.16, "PBEsol": 2.09, "RPBE": 2.16}, "end_over_start_eV": {"r²SCAN": 0.96, "PBEsol": 1.14, "RPBE": 0.92}, "log10_of_the_hop's_rate_per_s": {"100 °C": {"r²SCAN": -16.9, "PBEsol": -17.6, "RPBE": -15.7, "spread": 1.9}, "400 °C": {"r²SCAN": -3.4, "PBEsol": -3.8, "RPBE": -2.7, "spread": 1.1}}, "in_r²SCAN": {"start's_distance_from_the_void_Å": 0.4, "at_the_start": {"neighbours": {"Ta": {"count": 8, "shortest_Å": 2.58, "mean_Å": 2.78}}, "charge_e": -0.72, "volume_Å³": 17.1, "moment_μB": 0.0, "atoms_near": "Ta -1.83 -1.71 -0.65; Ta 2.23 1.09 -1.03; Ta 1.46 -1.75 -1.44; Ta 2.11 -0.83 1.46; Ta -2.34 1.11 0.78; Ta -0.16 2.63 -0.70; N 1.22 0.01 -2.56; Ta -0.83 -1.00 2.54; N -1.08 1.23 2.39; N 2.43 1.19 1.35; N -2.70 -1.05 1.46; Ta 0.89 1.28 2.90; N 0.96 -2.33 2.43; Ta 0.12 -3.45 0.75; N -2.18 -0.53 -2.74; Ta -0.37 -0.98 -3.41"}, "host_atoms_displaced_over_1_Å_at_the_start": {"N": 1}, "rise_in_the_cell's_pressure_on_insertion_GPa": 1.83, "estimated_change_at_a_relaxed_volume_eV": {"solution_energy": -0.08, "barrier": -0.01}, "at_the_top": {"neighbours": {"N": {"count": 1, "shortest_Å": 2.23, "mean_Å": 2.23}, "Ta": {"count": 8, "shortest_Å": 2.57, "mean_Å": 2.75}}, "charge_e": -0.55, "volume_Å³": 16.2, "moment_μB": 0.0}, "moving_most_across_the_top": "Ta, 2.8 Å from the guest", "at_the_end": {"neighbours": {"N": {"count": 1, "shortest_Å": 2.04, "mean_Å": 2.04}, "Ta": {"count": 7, "shortest_Å": 2.62, "mean_Å": 2.73}}, "charge_e": -0.4, "volume_Å³": 16.5, "moment_μB": 0.0}, "jump_Å": 2.16, "neighbours_left_behind": 4, "other_atoms_that_moved_over_1_Å": ["Ta 2.3", "N 2.1", "Ta 1.9"], "band": [[0.0, 0.0], [0.9, 0.26], [1.3, 1.41], [1.3, 1.02], [1.3, 0.55], [1.4, 1.37], [1.4, 0.96], [1.6], [1.8, 0.99], [2.0, 1.16], [2.2, 0.85]], "other_bands'_tops_eV": ["2.71", "3.33 (unfinished)", "3.34 (unfinished)", "3.39 (unfinished)"], "moved_with_spin": false, "rise_in_the_cell's_pressure_from_start_to_top_GPa": 0.1}}, {"cell": 2, "solution_energy_eV": {"r²SCAN": -2.08, "PBEsol": -1.94, "RPBE": -1.73}, "barrier_eV": {"r²SCAN": 3.48, "PBEsol": 3.25, "RPBE": 3.17}, "top_over_the_element_eV": {"r²SCAN": 1.41, "PBEsol": 1.31, "RPBE": 1.44}, "end_over_start_eV": {"r²SCAN": 3.28, "PBEsol": 3.12, "RPBE": 2.98}, "log10_of_the_hop's_rate_per_s": {"100 °C": {"r²SCAN": -34.2, "PBEsol": -31.0, "RPBE": -29.9, "spread": 4.3}, "400 °C": {"r²SCAN": -12.9, "PBEsol": -11.2, "RPBE": -10.6, "spread": 2.3}}, "in_r²SCAN": {"start's_distance_from_the_void_Å": 0.2, "at_the_start": {"neighbours": {"Ta": {"count": 10, "shortest_Å": 2.56, "mean_Å": 2.75}}, "charge_e": -1.06, "volume_Å³": 16.3, "moment_μB": 0.0, "atoms_near": "Ta 1.97 -0.20 -1.62; Ta -2.28 -0.78 0.92; Ta -0.95 1.95 1.52; Ta -0.34 -2.37 -1.18; Ta 2.11 1.05 1.32; Ta 0.66 2.56 -0.56; Ta -2.24 1.23 -0.97; Ta 1.59 -1.96 1.12; Ta 0.37 -0.34 3.04; Ta -0.36 0.88 -2.95"}, "host_atoms_displaced_over_1_Å_at_the_start": {}, "rise_in_the_cell's_pressure_on_insertion_GPa": 1.47, "estimated_change_at_a_relaxed_volume_eV": {"solution_energy": -0.05, "barrier": -0.09}, "at_the_top": {"neighbours": {"Ta": {"count": 9, "shortest_Å": 2.52, "mean_Å": 2.81}}, "charge_e": -0.98, "volume_Å³": 17.8, "moment_μB": 0.0, "atoms_near": "Ta 1.13 -1.14 1.94; Ta -1.19 2.12 -0.66; Ta 1.09 0.87 -2.20; Ta -1.86 -0.13 1.81; Ta 0.86 -2.25 -1.05; Ta 2.84 0.33 0.07; Ta -1.34 -0.86 -2.59; N -1.14 1.17 -2.63; Ta 1.63 1.53 2.35; Ta -3.17 -0.77 -0.54; Ta -1.00 2.62 2.23"}, "moving_most_across_the_top": "the guest", "at_the_end": {"neighbours": {"Ta": {"count": 9, "shortest_Å": 2.49, "mean_Å": 2.73}}, "charge_e": -1.1, "volume_Å³": 17.6, "moment_μB": 0.0}, "jump_Å": 2.98, "neighbours_left_behind": 6, "other_atoms_that_moved_over_1_Å": ["Ta 2.1", "Ta 1.7"], "band": [[0.0, 0.0], [0.1, 0.35], [0.2, 0.9], [0.3, 1.62], [0.5, 2.17], [0.9, 2.64], [1.5, 3.14], [1.9, 3.44], [2.4, 3.54], [2.7, 3.48], [3.0, 3.39]], "other_bands'_tops_eV": ["3.76 (unfinished)", "3.99 (unfinished)", "4.01 (unfinished)", "4.48 (unfinished)"], "moved_with_spin": false, "rise_in_the_cell's_pressure_from_start_to_top_GPa": 1.02}}, {"cell": 3, "solution_energy_eV": {"r²SCAN": -1.29, "PBEsol": -1.18, "RPBE": -0.94}, "barrier_eV": {"r²SCAN": 2.01, "PBEsol": 2.02, "RPBE": 1.79}, "top_over_the_element_eV": {"r²SCAN": 0.72, "PBEsol": 0.84, "RPBE": 0.84}, "end_over_start_eV": {"r²SCAN": 1.89, "PBEsol": 1.88, "RPBE": 1.66}, "log10_of_the_hop's_rate_per_s": {"100 °C": {"r²SCAN": -14.3, "PBEsol": -14.4, "RPBE": -11.3, "spread": 3.1}, "400 °C": {"r²SCAN": -1.9, "PBEsol": -2.0, "RPBE": -0.2, "spread": 1.8}}, "in_r²SCAN": {"start's_distance_from_the_void_Å": 0.1, "at_the_start": {"neighbours": {"Ta": {"count": 8, "shortest_Å": 2.59, "mean_Å": 2.64}}, "charge_e": -1.07, "volume_Å³": 16.6, "moment_μB": 0.0}, "host_atoms_displaced_over_1_Å_at_the_start": {"N": 1}, "rise_in_the_cell's_pressure_on_insertion_GPa": 1.3, "estimated_change_at_a_relaxed_volume_eV": {"solution_energy": -0.04, "barrier": -0.1}, "at_the_top": {"neighbours": {"Ta": {"count": 9, "shortest_Å": 2.59, "mean_Å": 2.79}}, "charge_e": -0.92, "volume_Å³": 18.2, "moment_μB": 0.0, "atoms_near": "Ta 0.56 2.19 -1.25; Ta -1.29 -1.39 1.86; Ta 0.66 -2.45 -0.83; Ta 2.54 0.17 -0.87; Ta -2.46 1.04 0.30; Ta 1.65 -1.55 1.75; Ta 0.29 -0.05 -2.95; Ta -2.25 -1.70 -0.97; Ta 1.77 2.12 1.28; N 0.22 -3.05 1.26"}, "moving_most_across_the_top": "the guest", "at_the_end": {"neighbours": {"Ta": {"count": 9, "shortest_Å": 2.59, "mean_Å": 2.75}}, "charge_e": -1.06, "volume_Å³": 17.8, "moment_μB": 0.0}, "jump_Å": 2.39, "neighbours_left_behind": 4, "other_atoms_that_moved_over_1_Å": ["Ta 1.9", "N 1.5"], "band": [[0.0, 0.0], [0.1, 0.03], [0.2, 0.52], [0.5, 0.96], [1.6, 1.96], [2.3], [2.4, 1.9]], "other_bands'_tops_eV": ["2.11", "3.34 (unfinished)", "3.48 (unfinished)"], "moved_with_spin": false, "rise_in_the_cell's_pressure_from_start_to_top_GPa": 1.17}}, {"cell": 3, "solution_energy_eV": {"r²SCAN": 0.75, "PBEsol": 0.69, "RPBE": 0.85}, "barrier_eV": {"PBEsol": 0.57, "RPBE": 0.57}, "top_over_the_element_eV": {"r²SCAN": 1.48, "PBEsol": 1.26, "RPBE": 1.42}, "end_over_start_eV": {"r²SCAN": -0.72, "PBEsol": -0.79, "RPBE": -0.69}, "log10_of_the_hop's_rate_per_s": {"100 °C": {"r²SCAN": 3.1, "PBEsol": 5.2, "RPBE": 5.2, "spread": 2.1}, "400 °C": {"r²SCAN": 7.7, "PBEsol": 8.9, "RPBE": 8.9, "spread": 1.2}}, "in_r²SCAN": {"start's_distance_from_the_void_Å": 0.4, "at_the_start": {"neighbours": {"Ta": {"count": 9, "shortest_Å": 2.41, "mean_Å": 2.74}}, "charge_e": -0.88, "volume_Å³": 15.8, "moment_μB": 0.0, "atoms_near": "Ta 0.10 1.02 -2.18; Ta 1.51 -0.46 1.90; Ta -0.89 -2.30 0.63; Ta -1.14 2.32 0.13; N -2.44 -0.87 1.06; Ta -2.57 -0.25 -1.13; Ta 2.19 -1.08 -1.43; Ta -0.97 0.06 2.69; N 0.73 -2.66 -0.79; Ta 2.34 1.65 0.21; Ta -0.57 -2.18 -2.31; N 0.82 3.17 0.56"}, "host_atoms_displaced_over_1_Å_at_the_start": {}, "rise_in_the_cell's_pressure_on_insertion_GPa": 1.97, "estimated_change_at_a_relaxed_volume_eV": {"solution_energy": -0.08, "barrier": -0.01}, "at_the_top": {"neighbours": {"Ta": {"count": 8, "shortest_Å": 2.48, "mean_Å": 2.7}}, "charge_e": -0.88, "volume_Å³": 16.7, "moment_μB": 0.0}, "moving_most_across_the_top": "Ta, 2.5 Å from the guest", "at_the_end": {"neighbours": {"Ta": {"count": 11, "shortest_Å": 2.58, "mean_Å": 2.85}}, "charge_e": -0.98, "volume_Å³": 17.0, "moment_μB": 0.0}, "jump_Å": 3.07, "neighbours_left_behind": 5, "other_atoms_that_moved_over_1_Å": ["Ta 1.7"], "band": [[0.0, 0.0], [0.1, 0.28], [0.1, 0.68], [0.5, 0.26], [1.3, 0.28], [1.9, 0.18], [1.1, 0.25], [1.2, 0.35], [1.9, 0.64], [2.8, 0.2], [3.1, -0.77]], "other_bands'_tops_eV": ["0.68", "0.68", "2.13 (unfinished)"], "moved_with_spin": false, "rise_in_the_cell's_pressure_from_start_to_top_GPa": 0.13}}], "run_times": ["a search for paths on the learned potential PET-MAD-S 1.6 (101 atoms): 2,472 s on 16 vCPUs (Intel Xeon).", "r²SCAN relaxations and elastic bands in our DFT code, for a guest in a void, 13 runs (101 atoms): 42 to 148 s each on one H100.", "searches for saddles and their ends with a learned potential, and not DFT, 6 runs (101 atoms): 35 to 96 s each on one shared H100.", "searches for lower electronic states, and single points in r²SCAN, PBEsol and RPBE, in our DFT code, 7 runs (100 to 101 atoms): 65 to 172 s each on one H100.", "a search for paths on the learned potential PET-MAD-S 1.6 (101 atoms): 2,311 s on 4 vCPUs (AMD EPYC).", "r²SCAN relaxation of an element's crystal in our DFT code (4 atoms): 23 s on 8 vCPUs (AMD EPYC).", "PBEsol relaxation of an element's crystal in our DFT code (4 atoms): 18 s on 8 vCPUs (AMD EPYC).", "RPBE relaxation of an element's crystal in our DFT code (4 atoms): 18 s on 8 vCPUs (AMD EPYC).", "searches for lower electronic states, and single points in r²SCAN, PBEsol and RPBE, in our DFT code, 2 runs (100 atoms): 51 to 53 s each on one H200."]}